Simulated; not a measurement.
{"formula": "Zr2RuAl3", "space_group": "P6_3/mmc", "property": "surface energy and work function", "of": {"face": "(1 0 -1 1)", "terminations": ["Zr, with 2 Al at 0.56 Å beneath it as cut", "Zr, with Al at 0.11 Å beneath it as cut"]}, "method": {"name": "r²SCAN on a slab", "program": "dft", "known_error": "In our r²SCAN tests on four faces of Fe and Ni, work functions were 0.25 to 1.0 eV too low, and Fe's mean surface energy matched measurement; other magnets' are untested."}, "notes": ["The slab was started in the crystal's magnetic order, and no other was tried at the face.", "The surface stress is rough: in our test on one face of a metal, it went from 0.8 to 1.9 N/m with the mesh and the thickness.", "The slab's two sides differ, so its energy and stress are their means, and any pair of numbers is in the order of the terminations.", "The slab is bare and stoichiometric. A learned potential (PET-OMat) chose its cut and starting positions, from which r²SCAN relaxed it, with its middle held. A reconstruction may have been missed, and no other thickness was tried."], "caution": "The crystal's structure or ground state is in some doubt; see the notes after the results.", "structure": {"cell": {"a": 5.289, "c": 8.471}, "sites": [["Zr", "4f", "1/3", "2/3", 0.0565], ["Ru", "2a", 0, 0, 0], ["Al", "6h", 0.8341, 0.6682, 0.25]], "relaxed_in": "r²SCAN", "starting_structure": "a calculated one, made by putting other elements into a structure from the Materials Project or the Crystallography Open Database and relaxing it with the learned potential PET-OMat", "slab": {"atoms": 36, "thickness_A": 12.1, "surface_cell": {"a": 5.29, "b": 9.99, "gamma": 74.6}}}, "values": {"mean_surface_energy_J_per_m2": 1.96, "work_function_eV": [3.96, 4.21], "mean_tensile_surface_stress_averaged_over_directions_N_per_m": 1.4, "outer_atoms_move_out_from_slab_middle_A": [{"Zr": -0.29}, {"Zr": -0.23}]}, "ground_state": {"method": "r²SCAN", "program": "dft", "energy_above_hull_meV_per_atom": 3, "magnetic_order": "ferromagnetic"}, "notes_on_the_results": {"notes": ["The cut breaks 25.5 Zr–Al (3.02 to 3.11 Å), 11.8 Zr–Ru (3.09 Å), 7.9 Al–Al (2.63 to 2.66 Å), 5.9 Ru–Al (2.61 Å) and 5.9 Zr–Zr (3.20 to 3.28 Å) bonds per nm², for the two new faces together.", "Another cut of this face gives 2.05 J/m².", "Another cut of this face gives 2.06 J/m², as the mean of its two sides.", "The remaining notes are on the crystal's structure and ground state.", "DFT often gives a metal weak moments that the real one lacks, so this one's may not be real."]}, "run_times": {"this_property": ["The learned potential PET-OMat, first guess at the structure, which DFT may not use (12 atoms): 12 s on 4 vCPUs (AMD EPYC).", "The learned potential PET-OMat, screening and relaxations of candidate slabs, 3 runs (at most 96 atoms): from 41 s (1 face) to 3.0 min (12 faces) on 16 vCPUs (AMD EPYC), summing to 5.0 min.", "r²SCAN relaxation in a fixed cell (36 atoms, 35 k-points, spin-polarised, cell with vacuum, 5 steps): 6 s on one H100 GPU.", "r²SCAN relaxation in a fixed cell, 5 runs (spin-polarised, cell with vacuum): from 75 s (24 atoms, 49 k-points, 8 steps) to 6.0 min (72 atoms, 16 k-points, 5 steps) on 16 vCPUs (AMD EPYC), summing to 16 min.", "r²SCAN single point, 2 runs (spin-polarised): 3.0 min (36 atoms, 77 k-points, cell with vacuum) and 5.6 min (12 atoms, 1,155 k-points) on 4 vCPUs.", "r²SCAN single point, 7 runs (spin-polarised): from 15 s (12 atoms, 968 k-points) to 5.4 min (72 atoms, 36 k-points, cell with vacuum) on 16 vCPUs, summing to 18 min.", "Together these used 11 vCPU-hours and 6 s of an H100.", "These runs were for 5 cuts of its faces together."]}}